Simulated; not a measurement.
{"formula": "SrRh2Sb2", "space_group": "I4/mmm", "property": "plasma frequency and Fermi velocity", "method": {"name": "r²SCAN", "program": "The DFT code and BoltzTraP2 26.3.1", "known_error": "In our tests on 28 metals, its plasma frequencies missed the measured ones by 13% in the median and were mostly too high, most of all in the magnets Fe and FeSn, at 1.7 and 2.6 times the measured."}, "notes": ["BoltzTraP2 interpolated the bands from 180 irreducible k-points. The sums over the Fermi surface are at 300 K, without spin–orbit coupling. The plasma frequency is Drude's, unscreened. All electrons are taken to have one mean free path λ, which isn't calculated. Correlations that make electrons heavier are left out.", "These are the figures of the magnetic order that is given, and can change much with that order.", "The remaining notes are on the crystal's structure and ground state.", "The magnetic orders were compared without spin–orbit coupling, which is strong on Rh, and can change which is lowest."], "caution": "The crystal's structure or ground state is in some doubt; see the notes after the results.", "values": {"plasma_frequency_eV": 3.95, "rms_fermi_velocity_1e5_m_per_s": 4.68, "resistivity_times_mean_free_path_1e-16_ohm_m2": 16.8, "lowest_plasma_frequency_eV": 3.68, "highest_plasma_frequency_eV": 4.43, "resistivity_times_mean_free_path_along_best_axis_1e-16_ohm_m2": 15.8, "resistivity_times_mean_free_path_along_worst_axis_1e-16_ohm_m2": 17.3, "spin_polarisation_of_current_percent": 32}, "structure": {"cell": {"a": 4.49, "c": 11.337}, "sites": [["Sr", "2a", 0, 0, 0], ["Rh", "4d", 0, 0.5, 0.25], ["Sb", "4e", 0, 0, 0.3663]], "relaxed_in": "r²SCAN", "starting_structure": "a calculated one from the Alexandria database"}, "ground_state": {"method": "r²SCAN", "program": "dft", "energy_above_hull_meV_per_atom": 43, "magnetic_order": "ferromagnetic", "kind_of_order_is_decided_in_this_method": false}, "notes_on_the_results": {"notes": ["The plasma frequency is 3.68 eV in the ab plane and 4.43 along c, with a root mean square of 3.95.", "The resistivity times λ is 17.3 × 10⁻¹⁶ Ω m² in the ab plane and 15.8 along c, with a harmonic mean of 16.8.", "The mean plasma frequency is 3.21 eV for the majority spin and 2.30 eV for the minority spin, which add in squares. In these sums the two spins have 0.29 and 0.33 states per eV and atom, with root-mean-square velocities of 5.56 and 3.74 × 10⁵ m/s. With one relaxation time, the current's spin polarisation is 32%, in favour of the majority spin.", "The remaining notes are on the crystal's structure and ground state.", "The crystal lies 43 meV per atom above another structure of this formula, one from OQMD in space group P4/nmm.", "The magnetic order is undecided, since the lowest states are too close to rank with confidence. DFT often gives a metal weak moments that the real one lacks, so this one's may not be real."]}, "run_times": {"this_property": ["r²SCAN single point with band energies (5 atoms, 864 k-points, bands at 87 k-points, spin-polarised): 17 s on 4 vCPUs (AMD EPYC).", "r²SCAN single point with band energies, 2 runs (5 atoms, 864 k-points, spin-polarised): 20 s (bands at 180 k-points) and 21 s (bands at 320 k-points) on 16 vCPUs (Intel Xeon).", "BoltzTraP2, band interpolation and Boltzmann transport, 2 runs (5 atoms, 8 bands): 12 s (180 irreducible k-points) and 13 s (87 irreducible k-points) on 4 vCPUs (Intel Xeon).", "Together these used 14 vCPU-minutes."]}}